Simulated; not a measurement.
{"material": "amorphous SiO₂/largely crystalline HfO₂ with an oxide layer of 50% Mg and 50% Nb, at 10.9×10¹⁴ cations/cm²", "family": "thinner and thicker dipole layers between amorphous silica and largely crystalline hafnia", "design": {"dopant": "Mg", "codopant": "Nb", "share": 50, "cations": 12}, "added_cations_1e14_per_cm2": {"Mg": 5.44, "Nb": 5.44}, "method": "Learned potentials made this structure. NEP89 quenched the two films, and PET-MAD relaxed them, and then, with every mass set to 25 u, melted the middle of the stack at 5000 K, held it at 3200 K for 4.5 ps, cooled it to 1400 K in 9 ps and then to 100 K, and relaxed it. r²SCAN at 500 eV (PAW, Γ point, dipole correction) then relaxed it for up to 12 steps, towards 0.12 eV/Å. Atoms tagged 0 stayed where the potentials put them, and those tagged 2 moved as one body. The undoped stacks' and crystalline oxides' values were calculated beforehand in the DFT code, with the same PAW files. A threshold shift is the vacuum step of a blank, which is the same stack with a layer of HfO₂, less this stack's. The blank's layer has as many cations as this one. What HSE06 adds to the blank is taken from a blank with eight. No cell was tested for whether bonds still join the silica to the hafnia.", "check_against_measurements": "At this dose the method failed its check. With La, Al and Y, mean shifts from the blank were 0.37 V off, where predicting no shift gives 0.29, though the three came out in the measured order. From the stack with no layer, which wasn't the check's zero, they were 0.20 V off. The measured values were interpolated or scaled from other doses, and the other elements and quantities are unchecked at this one. Measured with Mg alone, in other stacks: −0.2 V (Ritzenthaler et al., ICICDT 2015) and −0.5 V (Sato et al., VLSI Symposium 2008), both at unknown doses. No measured shift was compared for Nb.", "limits": "There is no silicon channel, gate metal or fixed charge, and the layer was put at the interface by hand. The potentials have no explicit long-range electrostatics. PET-MAD's energies favour large dipoles more than r²SCAN's do, so it probably exaggerates differences between layers. The slab's free faces can set its gap. The melt's height is fixed by an assumed volume for each oxide, which the added thickness mostly repeats.", "note": "This is one small glass. Its step scatters from glass to glass by 0.6 to 1.2 V, depending on the layer, so only the mean of many is a prediction. A state's shares are as the DFT code divides it among the atoms, and another division would give other shares.", "zero_of_the_shifts": "The blank only adds HfO₂ to HfO₂, which should shift nothing, yet its vacuum step lies 0.41 ± 0.05 V from that of the stack with no layer, for an unknown cause. So the zero of these shifts is unsure by about that much, and those from the blank were mostly more negative than the measured ones. This layer's mean shift is negative from the blank and positive from the stack with no layer, so the calculation doesn't show which way it moves a threshold.", "threshold_shift_of_all_cells_V": {"mean": -0.16, "standard_error": 0.075, "cells": 128, "mean_from_the_stack_with_no_layer": 0.25}, "r2SCAN": {"vacuum_step_hafnia_less_silica_eV": -1.803, "slab_gap_eV": 3.445, "highest_filled_state_shares": {"Si": 0.04, "O": 0.95, "Hf": 0.0, "Mg": 0.01, "Nb": 0.0}, "lowest_empty_state_shares": {"Si": 0.0, "O": 0.32, "Hf": 0.04, "Mg": 0.01, "Nb": 0.63}, "threshold_shift_V": 0.006, "largest_force_left_eV_per_angstrom": 0.096, "dopants": {"Mg": {"effective_coordination_number": 3.96, "oxygen_bond_angstrom": 2.008, "share_of_its_oxygens_on_Si": 0.36, "share_of_its_oxygens_on_Hf": 0.36}, "Nb": {"effective_coordination_number": 4.45, "oxygen_bond_angstrom": 1.904, "share_of_its_oxygens_on_Si": 0.24, "share_of_its_oxygens_on_Hf": 0.44}}, "Si_O_Si_bridges": 42, "oxygens_on_one_Si": 12, "O_O_bonds": 0}, "structure_from_the_learned_potentials": {"cell_angstrom": [10.5, 10.5, 31.0], "elements": "Si O Si O O O O Si Si Si O Si Si O O O O O Si O O O Si Si O O Si O O Si Si O Si O O O O O Si O O Si O O O O O Si Si O O O O Si Si O O O O O O Si Si O O O O Si O Si O O O Hf Hf O Hf Hf O Hf Hf O O O O O O O O O Hf Hf Hf O O O O O O O Hf Hf Hf Hf O O O O Hf O O O Hf O O Hf O O O O O Hf O O O O O Hf O O O O Hf O Hf Hf Hf Hf O O O O O Hf O O O O O O O Mg O Nb Mg O Mg O O O O Nb Nb O Nb O O Nb O O Mg O Mg Nb O Mg O", "tags": "111110010000110110011101010101100001001110000101001011000001110010111011222111211211211111222111121211121212111112122212112122121112111112111221111111111111111111111111111111111", "positions_angstrom": [[6.777, 7.103, 10.016], [9.87, 0.886, 12.781], [1.931, 7.133, 11.623], [3.221, 1.577, 12.524], [7.153, 0.565, 9.993], [4.228, 0.771, 6.332], [3.615, 0.023, 8.686], [9.749, 6.264, 10.319], [8.544, 1.323, 6.448], [1.654, 8.799, 6.952], [7.317, 7.693, 6.429], [6.32, 3.353, 6.484], [6.191, 8.459, 14.924], [7.246, 3.391, 10.199], [10.498, 6.438, 8.873], [8.268, 6.914, 10.793], [9.449, 4.712, 10.402], [3.289, 8.769, 6.783], [4.272, 9.977, 7.302], [6.493, 8.652, 10.291], [9.767, 2.256, 10.228], [8.041, 1.938, 14.506], [1.027, 1.058, 6.163], [5.81, 3.047, 9.537], [3.034, 5.487, 8.349], [4.971, 2.033, 10.464], [7.544, 6.204, 7.072], [0.339, 6.698, 11.431], [8.376, 9.32, 8.312], [4.727, 1.526, 11.989], [8.724, 3.363, 10.818], [3.107, 3.1, 7.458], [0.102, 6.146, 7.293], [7.594, 2.522, 5.899], [7.888, 10.376, 6.032], [9.514, 5.669, 14.869], [9.104, 5.886, 6.765], [1.35, 9.315, 8.494], [0.877, 2.565, 10.442], [9.517, 10.14, 10.439], [9.976, 8.808, 12.82], [2.081, 4.222, 7.993], [1.308, 1.248, 7.769], [0.946, 4.78, 6.986], [2.177, 1.953, 5.385], [9.254, 3.551, 16.8], [8.712, 1.345, 8.092], [6.565, 10.021, 11.117], [7.343, 9.203, 7.032], [6.665, 4.953, 6.491], [5.703, 2.284, 13.038], [1.139, 9.95, 5.905], [5.163, 10.448, 11.786], [3.962, 5.647, 9.739], [8.544, 0.18, 9.216], [5.803, 9.532, 7.424], [6.145, 2.661, 7.962], [0.892, 7.412, 6.644], [7.179, 6.339, 8.65], [2.376, 0.736, 17.117], [1.404, 3.559, 9.292], [9.29, 2.212, 13.518], [2.012, 0.276, 8.88], [4.918, 3.121, 5.647], [2.853, 5.996, 10.874], [10.025, 1.533, 5.803], [1.628, 1.008, 10.286], [9.285, 10.013, 12.087], [4.802, 4.287, 9.624], [3.613, 2.255, 6.158], [5.212, 6.632, 10.162], [7.66, 9.952, 12.306], [2.139, 9.668, 23.766], [9.145, 7.997, 24.896], [0.406, 5.56, 23.288], [0.428, 6.189, 21.237], [9.084, 2.679, 22.608], [7.254, 5.699, 19.372], [9.154, 4.571, 23.794], [3.78, 4.069, 20.199], [5.683, 8.267, 21.32], [7.395, 6.752, 25.024], [2.332, 9.86, 13.874], [4.984, 10.255, 17.899], [5.643, 1.605, 24.471], [2.739, 0.175, 19.618], [3.604, 8.694, 21.496], [5.987, 7.449, 19.56], [5.261, 4.991, 19.127], [0.022, 2.861, 14.371], [3.886, 0.269, 24.303], [7.387, 0.269, 24.315], [5.642, 8.005, 24.89], [0.908, 8.672, 21.066], [3.878, 3.647, 22.316], [9.165, 9.475, 19.944], [0.031, 1.033, 18.758], [3.897, 9.191, 25.606], [2.915, 8.223, 16.062], [9.145, 1.601, 24.486], [9.647, 9.801, 18.04], [1.814, 1.922, 18.592], [2.181, 10.184, 21.476], [3.905, 5.564, 23.286], [3.916, 5.95, 21.312], [2.144, 1.605, 24.468], [8.937, 1.873, 20.741], [2.134, 7.098, 23.09], [4.962, 6.829, 17.825], [3.613, 0.978, 22.411], [7.283, 1.163, 22.513], [1.121, 3.162, 11.858], [2.077, 2.68, 22.693], [5.656, 4.578, 23.783], [5.735, 10.168, 20.765], [0.384, 0.267, 24.313], [5.636, 7.097, 23.084], [3.895, 6.75, 25.027], [7.633, 3.8, 19.06], [0.391, 9.187, 25.615], [1.967, 4.362, 14.965], [7.695, 0.212, 20.727], [7.384, 9.19, 25.615], [2.176, 5.415, 19.513], [2.154, 4.575, 23.785], [0.396, 6.746, 25.033], [7.374, 3.686, 22.25], [7.41, 5.561, 23.286], [0.342, 3.599, 22.32], [7.097, 1.12, 18.987], [5.243, 2.573, 20.514], [5.644, 9.67, 23.754], [2.726, 9.407, 17.69], [6.933, 6.097, 17.466], [8.891, 2.333, 18.515], [9.304, 7.736, 21.105], [5.687, 2.693, 22.628], [2.141, 8.0, 24.895], [7.751, 9.091, 17.637], [7.62, 8.832, 21.711], [0.718, 0.914, 22.388], [9.148, 7.094, 23.088], [9.139, 9.664, 23.769], [2.373, 7.189, 20.76], [4.963, 8.359, 13.84], [9.23, 6.594, 19.353], [5.524, 7.908, 16.301], [3.323, 7.761, 18.913], [0.414, 5.712, 17.265], [2.269, 2.683, 20.544], [1.434, 3.289, 17.13], [2.018, 2.919, 13.472], [7.484, 7.562, 14.544], [6.308, 2.677, 14.83], [7.624, 5.915, 15.677], [2.305, 8.638, 11.289], [2.184, 10.425, 12.003], [2.194, 6.933, 13.262], [3.754, 2.988, 18.284], [4.213, 2.818, 15.242], [8.66, 3.236, 12.422], [6.693, 0.042, 17.121], [3.085, 8.308, 14.23], [10.394, 3.677, 19.278], [0.025, 4.339, 15.749], [7.598, 6.235, 21.352], [0.826, 8.87, 17.792], [0.313, 5.4, 19.059], [6.301, 2.076, 16.701], [6.475, 10.049, 15.27], [5.899, 3.052, 18.483], [8.687, 0.83, 17.072], [4.69, 0.771, 19.639], [3.192, 3.82, 16.369], [6.636, 4.413, 14.912], [9.219, 7.265, 13.579], [3.971, 5.428, 16.75]]}, "structure_after_r2SCAN": {"cell_angstrom": [10.5, 10.5, 31.0], "elements": "Si O Si O O O O Si Si Si O Si Si O O O O O Si O O O Si Si O O Si O O Si Si O Si O O O O O Si O O Si O O O O O Si Si O O O O Si Si O O O O O O Si Si O O O O Si O Si O O O Hf Hf O Hf Hf O Hf Hf O O O O O O O O O Hf Hf Hf O O O O O O O Hf Hf Hf Hf O O O O Hf O O O Hf O O Hf O O O O O Hf O O O O O Hf O O O O Hf O Hf Hf Hf Hf O O O O O Hf O O O O O O O Mg O Nb Mg O Mg O O O O Nb Nb O Nb O O Nb O O Mg O Mg Nb O Mg O", "tags": "111110010000110110011101010101100001001110000101001011000001110010111011222111211211211111222111121211121212111112122212112122121112111112111221111111111111111111111111111111111", "positions_angstrom": [[6.776, 7.051, 10.033], [10.085, 0.788, 12.646], [1.921, 7.015, 11.623], [3.291, 1.485, 12.509], [7.171, 0.533, 10.019], [4.228, 0.771, 6.332], [3.615, 0.023, 8.686], [9.733, 6.198, 10.294], [8.544, 1.323, 6.448], [1.654, 8.799, 6.952], [7.317, 7.693, 6.429], [6.32, 3.353, 6.484], [6.467, 8.115, 14.762], [7.235, 3.312, 10.255], [10.498, 6.438, 8.873], [8.271, 6.844, 10.804], [9.411, 4.653, 10.312], [3.289, 8.769, 6.783], [4.272, 9.977, 7.302], [6.521, 8.6, 10.302], [9.791, 2.208, 10.206], [8.282, 1.656, 14.397], [1.027, 1.058, 6.163], [5.81, 2.994, 9.546], [3.034, 5.487, 8.349], [4.975, 1.952, 10.447], [7.544, 6.204, 7.072], [0.304, 6.553, 11.478], [8.376, 9.32, 8.312], [4.797, 1.43, 11.975], [8.74, 3.301, 10.805], [3.107, 3.1, 7.458], [0.102, 6.146, 7.293], [7.594, 2.522, 5.899], [7.888, 10.376, 6.032], [9.848, 5.461, 14.8], [9.104, 5.886, 6.765], [1.35, 9.315, 8.494], [0.898, 2.535, 10.419], [9.554, 10.096, 10.382], [10.093, 8.73, 12.754], [2.081, 4.222, 7.993], [1.308, 1.248, 7.769], [0.946, 4.78, 6.986], [2.177, 1.953, 5.385], [9.624, 3.314, 16.739], [8.712, 1.345, 8.092], [6.634, 9.958, 11.136], [7.343, 9.203, 7.032], [6.665, 4.953, 6.491], [5.844, 2.152, 12.981], [1.139, 9.95, 5.905], [5.223, 10.352, 11.802], [3.964, 5.594, 9.738], [8.544, 0.18, 9.216], [5.803, 9.532, 7.424], [6.145, 2.661, 7.962], [0.892, 7.412, 6.644], [7.179, 6.339, 8.65], [2.856, 0.376, 17.048], [1.399, 3.542, 9.272], [9.497, 2.083, 13.427], [2.012, 0.276, 8.88], [4.918, 3.121, 5.647], [2.839, 5.887, 10.87], [10.025, 1.533, 5.803], [1.651, 0.987, 10.295], [9.386, 9.926, 12.024], [4.791, 4.228, 9.649], [3.613, 2.255, 6.158], [5.21, 6.58, 10.171], [7.766, 9.896, 12.289], [2.67, 9.268, 23.666], [9.676, 7.597, 24.796], [0.937, 5.16, 23.188], [0.947, 5.788, 21.13], [9.606, 2.272, 22.508], [7.753, 5.324, 19.277], [9.686, 4.171, 23.693], [4.275, 3.681, 20.105], [6.217, 7.892, 21.244], [7.927, 6.352, 24.924], [2.626, 9.708, 13.839], [5.499, 9.882, 17.804], [6.174, 1.204, 24.37], [3.239, -0.196, 19.538], [4.124, 8.301, 21.401], [6.482, 7.058, 19.499], [5.744, 4.621, 19.031], [0.238, 2.697, 14.288], [4.417, -0.131, 24.203], [7.918, -0.132, 24.215], [6.174, 7.605, 24.79], [1.419, 8.28, 20.974], [4.413, 3.25, 22.227], [9.649, 9.066, 19.778], [0.478, 0.681, 18.636], [4.429, 8.791, 25.506], [3.286, 7.958, 15.904], [9.677, 1.201, 24.386], [10.129, 9.46, 17.883], [2.276, 1.548, 18.507], [2.705, 9.788, 21.386], [4.437, 5.163, 23.186], [4.414, 5.552, 21.218], [2.676, 1.205, 24.368], [9.451, 1.48, 20.652], [2.665, 6.698, 22.989], [5.442, 6.452, 17.748], [4.153, 0.575, 22.312], [7.808, 0.757, 22.415], [1.163, 3.172, 11.812], [2.608, 2.289, 22.596], [6.187, 4.177, 23.683], [6.263, 9.781, 20.679], [0.916, -0.133, 24.213], [6.167, 6.697, 22.984], [4.426, 6.35, 24.927], [8.069, 3.415, 18.975], [0.922, 8.787, 25.515], [2.283, 4.113, 14.915], [8.218, -0.176, 20.605], [7.916, 8.79, 25.515], [2.678, 5.03, 19.418], [2.686, 4.175, 23.685], [0.927, 6.346, 24.933], [7.895, 3.28, 22.158], [7.942, 5.161, 23.186], [0.867, 3.197, 22.248], [7.633, 0.717, 18.876], [5.739, 2.169, 20.391], [6.176, 9.27, 23.654], [3.21, 9.048, 17.598], [7.416, 5.776, 17.387], [9.349, 1.993, 18.385], [9.83, 7.364, 20.999], [6.211, 2.281, 22.522], [2.673, 7.6, 24.795], [8.252, 8.74, 17.413], [8.161, 8.449, 21.623], [1.244, 0.509, 22.293], [9.68, 6.694, 22.988], [9.67, 9.264, 23.669], [2.9, 6.801, 20.656], [5.214, 8.07, 13.701], [9.731, 6.203, 19.271], [5.889, 7.481, 16.148], [3.818, 7.401, 18.819], [0.909, 5.394, 17.188], [2.763, 2.3, 20.475], [1.806, 2.909, 17.054], [2.126, 2.839, 13.36], [7.75, 7.236, 14.311], [6.569, 2.419, 14.764], [7.946, 5.673, 15.535], [2.303, 8.516, 11.281], [2.209, 10.32, 12.012], [2.208, 6.796, 13.245], [4.159, 2.666, 18.2], [4.551, 2.478, 15.28], [8.787, 3.154, 12.416], [7.181, -0.294, 16.959], [3.324, 8.112, 14.087], [10.854, 3.312, 19.216], [0.356, 4.151, 15.686], [8.117, 5.835, 21.261], [1.312, 8.524, 17.715], [0.812, 5.022, 18.99], [6.705, 1.739, 16.613], [6.799, 9.683, 15.156], [6.338, 2.705, 18.353], [9.144, 0.519, 16.915], [5.208, 0.358, 19.545], [3.514, 3.523, 16.324], [6.916, 4.142, 14.9], [9.518, 7.034, 13.368], [4.339, 5.104, 16.738]]}, "run_times": ["melt and quench of 2 cells with the learned potential PET-MAD, 64 runs (177 atoms): 2,523 to 6,088 s each on 4 vCPUs (AMD EPYC, Intel Xeon).", "r²SCAN relaxation, 128 runs (177 atoms): 108 to 919 s each on 16 vCPUs (AMD EPYC, Intel Xeon).", "HSE06 single point, 4 runs (177 atoms): 481 to 632 s each on 16 vCPUs (AMD EPYC)."]}